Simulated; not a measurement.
{"property": "core-level binding energies and their shifts (XPS)", "surface": "bare amorphous InGaZnO₄", "species": "ZrCl4 (zirconium tetrachloride), adsorbed whole. Its Zr is bonded to 2 O of the surface; 1 of its Cl is bonded to 1 Zn of the surface; 1 of its Cl is bonded to 1 In of the surface; 1 of its Cl is bonded to 1 Ga of the surface.", "structure_from": "r²SCAN+rVV10 in our DFT code relaxed it, after a search with a learned potential. It's the lowest structure found in which the adsorbate stays whole, and its reactions, which may lead lower, weren't searched for. In that functional it lies at -3.76 eV from the clean slab and the free adsorbate.", "series": ["Core levels after adsorption of compounds of Zr on bare amorphous InGaZnO₄, changing the ligands", "Core levels after adsorption of the compounds MCl4 on bare amorphous InGaZnO₄, changing the central atom M"], "slab": "The slab was cut from a glass that the learned potential PET-MAD-S 1.6 quenched from the melt, and that r²SCAN+rVV10 relaxed to zero stress. Its lower part is held, and carries three split water molecules. That potential placed the water, and annealed the slab, and r²SCAN+rVV10 then chose among several forms. Here its cell has 51 O, 12 Zn, 12 In, 12 Ga, 6 H, Zr and 4 Cl in all, on 1.16 nm², which makes 0.86 of the added species per nm². This is one patch of 1.2 nm² of one glass, whose sites differ from each other and from other patches'.", "definition": "A binding energy is the energy that takes one electron out of that atom's core shell, with the other electrons relaxed and the nuclei held, as in the main line of an X-ray photoelectron spectrum (XPS). It counts from the clean face's vacuum level, with the substrate's own lines held where they are on the clean face, as spectra are aligned in practice. A measured spectrum counts from the sample's Fermi level, and so lies several eV lower, so it's the distances between the lines here, the substrate's included, that compare with one. A shift is this line less the other, so that a positive one is a higher binding energy. Its initial-state part is the change in the depth of the shell's Kohn–Sham level without a hole, and its final-state part is the rest, which is negative where the hole is better screened. Satellites, multiplets and vibrations are left out.", "method": "Plane-wave PAW DFT in VASP 6.6.1, in r²SCAN, HSE06 and PBEsol, all on that one structure, with a cutoff of 450 eV, real-space projectors, Gaussian smearing of 0.05 eV, the Γ point, and the Coulomb kernel cut off across the vacuum. The PAW files are O, Zn, In_d, Ga_d, H, Zr_sv and Cl_GW. Each energy is the difference of two self-consistent total energies, with and without the hole (ΔSCF). The hole is spherical and has no spin, and the rest of the core is frozen. The runs have no spin. The electron leaves the slab. Our own classical correction turns the thin slab, with a hole in every cell, into a thick solid with one hole. It treats the hole as a charge in a layered dielectric (after Komsa and Pasquarello, Phys. Rev. Lett. 110, 095505, 2013), whose permittivity is the slab's own answer to a field in r²SCAN. With a hole the bands' fillings are held, with few or no empty bands, so VASP's warnings of too few bands and of their order are expected. The energy is minimised until a step gains under 3 meV, or for at most 16 steps (twice, if those still gain over 30), in PBEsol from the ground state's orbitals, and then in each other functional from the last one's. That aims at the state which grows out of the ground state, though where the hole pulls an empty level down, electrons can drift into it. Charges are Bader's, from critic2, and count the hole's own. They're only a rough guide to a shift, since a hole makes its atom's basin swell, and the border between two atoms of one element moves easily. So a species' gain of Bader electrons overstates what the hole draws from the slab, most of all where its atom is bonded to the surface. A bond here is a distance within about 0.4 Å of the sum of two covalent radii.", "scale": "The calculation gives only differences, so each functional is made to match one measured line of each element, which no shift depends on: Zr 3d5/2 at 178.8 eV from the Fermi level in zirconium (as given by the X-Ray Data Booklet), with HSE06 made to match r²SCAN on ZrCl4 gas instead; Cl 2p3/2 at 207.39 eV in HCl gas (as given by Beach, 1985); Zn 2p3/2 at 1021.8 eV from the Fermi level in zinc (as given by the X-Ray Data Booklet), with HSE06 made to match r²SCAN on ZnMe2 gas instead; In 3d5/2 at 443.9 eV from the Fermi level in indium (as given by the X-Ray Data Booklet), with HSE06 made to match r²SCAN on InMe3 gas instead; Ga 2p3/2 at 1116.4 eV from the Fermi level in gallium (as given by the X-Ray Data Booklet), with HSE06 made to match r²SCAN on GaMe3 gas instead; O 1s at 539.9 eV in H2O gas (as given by Ozaki et al., 2016). ", "known_errors": "Our lab check was on OH, water and small molecules on oxides, half of them on TiO₂. r²SCAN missed 14 measured shifts between two lines of one element in one sample by 0.30 eV on average, or 11% of their mean size (HSE06 by 0.31 eV and PBEsol by 0.29 eV), and by 1.1 at most, and had the right sign in 14 of the 14 of 0.2 eV or more. It missed 4 distances between lines of unlike elements by 0.34 eV on average, or 0.16% (HSE06 by 0.26 eV and PBEsol by 0.53 eV), and by 0.5 at most. That met our own marks. It had no case like this one, with such a species on this sort of substrate, so these values' errors may be larger. A transition metal's own line in a compound is less sure: r²SCAN missed 6 measured shifts of Ti, Cr, Fe and Co between gases by 0.45 eV on average, or 18% (HSE06 by 0.30 eV). The scale of Zr, Zn, In and Ga is set in a metallic crystal, and carries over to other materials less well. On such scales r²SCAN's binding energies of gases were off from measurements by -0.1 to +0.1 eV for Sn, -1.2 to -0.3 eV for Ti, -1.1 to -0.3 eV for Cr, +0.3 to +0.4 eV for Fe and +0.2 to +0.9 eV for Co (at most 0.3%), and no other element was tested. A distance between such a line and another element's has that error too, and shifts between like compounds should be surer. On the molecules by which we chose the PAW files, r²SCAN's shifts differed on average from those of all-electron PySCF, whose whole core relaxes, by 0.05 eV for Zr (2%; 4 molecules; 0.05 eV in the final-state part alone), 0.09 eV for Cl (3%; 7 molecules; 0.03 eV in the final-state part alone), 0.14 eV for Zn (6%; 3 molecules; 0.29 eV in the final-state part alone), 0.04 eV for In (2%; 3 molecules; 0.08 eV in the final-state part alone), 0.04 eV for Ga (2%; 4 molecules; 0.29 eV in the final-state part alone) and 0.03 eV for O (2%; 8 molecules; 0.05 eV in the final-state part alone). In tests on a few insulators and semiconductors, a line moved by 0.03 eV on average and 0.16 at most with the holes twice as far apart, at the same coverage (21 holes, in PBEsol); by 0.03 eV on average and 0.10 at most with a thicker slab (9 holes, in PBEsol); by 0.01 eV on average and 0.08 at most with a finer k-mesh (15 holes, in PBEsol); by 0.03 eV on average and 0.13 at most with a cutoff of 600 eV and exact projectors (9 holes, in r²SCAN). Between our thin slabs of one compound, the distance of the substrate's own lines from each other varies by up to about 0.4 eV (0.7 in SrTiO₃). No shift of a surface species from a free molecule was checked against measurements, and such a one also has the error of the face's vacuum level. The lines are for this coverage, and include the field of the species in the other cells. In three PBEsol tests outside metals, a quarter of the coverage moved a line by 0.14 to 0.37 eV, or 14 to 27% of the species' change to the vacuum level. A line also depends on its structure: bonds 0.02 Å shorter moved one molecule's Hf 4f by 0.22 eV.", "not_calculated": "The lines of 1 further sort of atom in or beside the species.", "substrate": {"about": "Its own lines are of a hole on one atom near the clean slab's middle, which is only 5 Å under its outermost atoms, moved by their initial-state shifts to the mean of that element's atoms there.", "binding_energy_eV": {"In 3d5/2": {"r²SCAN": 450.38, "HSE06": 450.5, "PBEsol": 450.19}, "Ga 2p3/2": {"r²SCAN": 1123.01, "HSE06": 1123.15, "PBEsol": 1122.76}, "Zn 2p3/2": {"r²SCAN": 1027.16, "HSE06": 1027.3, "PBEsol": 1027.0}, "O 1s": {"r²SCAN": 536.04, "HSE06": 536.05, "PBEsol": 536.09}}, "standard_deviation_of_those_atoms'_levels_in_r²SCAN_eV": {"In": 0.25, "Ga": 0.2, "Zn": 0.23, "O": 0.27}, "electronic_permittivity_in_the_slab's_middle_in_r²SCAN": 4.2, "change_of_the_vacuum_level_from_the_clean_face's_in_r²SCAN_eV": 0.4}, "lines": [{"line": "Zr 3d5/2", "atom": "Zr1", "which_is": "Zr in ZrCl4, bonded to 4 Cl, and to 2 O of the surface", "atoms_like_it_with_itself": 1, "bond_lengths_ang": {"Cl": [2.35, 2.46, 2.57, 2.62], "surface O": [2.01, 2.25]}, "height_over_the_clean_face's_outermost_heavy_atom_ang": 0.5, "binding_energy_eV": {"r²SCAN": 188.36, "HSE06": 188.45, "PBEsol": 187.86}, "shifts": [{"from": "free ZrCl4's Zr bonded to 4 Cl", "eV": {"r²SCAN": -0.99, "HSE06": -0.9, "PBEsol": -1.09}, "initial-state_part_in_r²SCAN_eV": 0.22, "final-state_part_in_r²SCAN_eV": -1.21}], "in_r²SCAN": {"bader_charge_without_and_with_the_hole_e": [2.5, 2.45], "species'_gain_of_bader_electrons_with_the_hole": 0.43, "correction_for_the_hole's_images_already_included_eV": 2.93}}, {"line": "Cl 2p3/2", "atom": "Cl2", "which_is": "Cl in ZrCl4, bonded to Zr, and to Ga of the surface", "atoms_like_it_with_itself": 1, "bond_lengths_ang": {"Zr": [2.46], "surface Ga": [2.59]}, "height_over_the_clean_face's_outermost_heavy_atom_ang": 0.4, "binding_energy_eV": {"r²SCAN": 204.66, "HSE06": 204.71, "PBEsol": 204.6}, "shifts": [{"from": "free ZrCl4's Cl bonded to Zr", "eV": {"r²SCAN": -1.34, "HSE06": -1.32, "PBEsol": -1.41}, "initial-state_part_in_r²SCAN_eV": -0.12, "final-state_part_in_r²SCAN_eV": -1.22}], "in_r²SCAN": {"bader_charge_without_and_with_the_hole_e": [-0.62, 0.05], "species'_gain_of_bader_electrons_with_the_hole": 0.2, "correction_for_the_hole's_images_already_included_eV": 2.89}}, {"line": "Cl 2p3/2", "atom": "Cl3", "which_is": "Cl in ZrCl4, bonded to Zr, and to In of the surface", "atoms_like_it_with_itself": 1, "bond_lengths_ang": {"Zr": [2.62], "surface In": [2.57]}, "height_over_the_clean_face's_outermost_heavy_atom_ang": 0.5, "binding_energy_eV": {"r²SCAN": 204.75, "HSE06": 204.82, "PBEsol": 204.68}, "shifts": [{"from": "free ZrCl4's Cl bonded to Zr", "eV": {"r²SCAN": -1.24, "HSE06": -1.2, "PBEsol": -1.33}, "initial-state_part_in_r²SCAN_eV": 0.02, "final-state_part_in_r²SCAN_eV": -1.26}], "in_r²SCAN": {"bader_charge_without_and_with_the_hole_e": [-0.65, 0.03], "species'_gain_of_bader_electrons_with_the_hole": 0.22, "correction_for_the_hole's_images_already_included_eV": 2.87}}, {"line": "Cl 2p3/2", "atom": "Cl4", "which_is": "Cl in ZrCl4, bonded to Zr, and to Zn of the surface", "atoms_like_it_with_itself": 1, "bond_lengths_ang": {"Zr": [2.57], "surface Zn": [2.3]}, "height_over_the_clean_face's_outermost_heavy_atom_ang": 0.6, "binding_energy_eV": {"r²SCAN": 204.96, "HSE06": 205.03, "PBEsol": 204.9}, "shifts": [{"from": "free ZrCl4's Cl bonded to Zr", "eV": {"r²SCAN": -1.03, "HSE06": -0.99, "PBEsol": -1.11}, "initial-state_part_in_r²SCAN_eV": 0.14, "final-state_part_in_r²SCAN_eV": -1.17}], "in_r²SCAN": {"bader_charge_without_and_with_the_hole_e": [-0.63, 0.05], "species'_gain_of_bader_electrons_with_the_hole": 0.26, "correction_for_the_hole's_images_already_included_eV": 2.89}}, {"line": "Cl 2p3/2", "atom": "Cl5", "which_is": "Cl in ZrCl4, bonded to Zr", "atoms_like_it_with_itself": 1, "bond_lengths_ang": {"Zr": [2.35]}, "height_over_the_clean_face's_outermost_heavy_atom_ang": 2.8, "binding_energy_eV": {"r²SCAN": 204.23, "HSE06": 204.29, "PBEsol": 204.22}, "shifts": [{"from": "free ZrCl4's Cl bonded to Zr", "eV": {"r²SCAN": -1.77, "HSE06": -1.74, "PBEsol": -1.79}, "initial-state_part_in_r²SCAN_eV": -0.65, "final-state_part_in_r²SCAN_eV": -1.12}], "in_r²SCAN": {"bader_charge_without_and_with_the_hole_e": [-0.59, 0.1], "species'_gain_of_bader_electrons_with_the_hole": 0.26, "correction_for_the_hole's_images_already_included_eV": 3.15}}, {"line": "Zn 2p3/2", "atom": "Zn6", "which_is": "surface Zn bonded to 3 O, and to Cl of the species", "atoms_like_it_with_itself": 1, "bond_lengths_ang": {"O": [1.92, 1.98, 2.0], "species Cl": [2.3]}, "height_over_the_clean_face's_outermost_heavy_atom_ang": -1.7, "binding_energy_eV": {"r²SCAN": 1027.73, "HSE06": 1027.88, "PBEsol": 1027.53}, "shifts": [{"from": "the substrate's own line", "eV": {"r²SCAN": 0.57, "HSE06": 0.58, "PBEsol": 0.53}, "initial-state_part_in_r²SCAN_eV": 0.6, "final-state_part_in_r²SCAN_eV": -0.03}], "in_r²SCAN": {"bader_charge_without_and_with_the_hole_e": [1.25, 1.83], "correction_for_the_hole's_images_already_included_eV": 2.69}}, {"line": "In 3d5/2", "atom": "In7", "which_is": "surface In bonded to 4 O, and to Cl of the species", "atoms_like_it_with_itself": 1, "bond_lengths_ang": {"O": [1.97, 2.06, 2.16, 2.33], "species Cl": [2.57]}, "height_over_the_clean_face's_outermost_heavy_atom_ang": -1.2, "binding_energy_eV": {"r²SCAN": 450.67, "HSE06": 450.77, "PBEsol": 450.48}, "shifts": [{"from": "the substrate's own line", "eV": {"r²SCAN": 0.28, "HSE06": 0.26, "PBEsol": 0.29}, "initial-state_part_in_r²SCAN_eV": 0.22, "final-state_part_in_r²SCAN_eV": 0.06}], "in_r²SCAN": {"bader_charge_without_and_with_the_hole_e": [1.84, 2.27], "correction_for_the_hole's_images_already_included_eV": 2.71}}, {"line": "Ga 2p3/2", "atom": "Ga8", "which_is": "surface Ga bonded to 4 O, and to Cl of the species", "atoms_like_it_with_itself": 1, "bond_lengths_ang": {"O": [1.81, 1.87, 1.92, 1.94], "species Cl": [2.59]}, "height_over_the_clean_face's_outermost_heavy_atom_ang": -2.1, "binding_energy_eV": {"r²SCAN": 1123.56, "HSE06": 1123.74, "PBEsol": 1123.29}, "shifts": [{"from": "the substrate's own line", "eV": {"r²SCAN": 0.55, "HSE06": 0.58, "PBEsol": 0.53}, "initial-state_part_in_r²SCAN_eV": 0.39, "final-state_part_in_r²SCAN_eV": 0.16}], "in_r²SCAN": {"bader_charge_without_and_with_the_hole_e": [1.92, 2.28], "correction_for_the_hole's_images_already_included_eV": 2.66}}, {"line": "O 1s", "atom": "O9", "which_is": "surface O bonded to Ga, Zn and In, and to Zr of the species", "atoms_like_it_with_itself": 1, "bond_lengths_ang": {"Ga": [1.92], "Zn": [2.0], "In": [2.4], "species Zr": [2.25]}, "height_over_the_clean_face's_outermost_heavy_atom_ang": -1.7, "binding_energy_eV": {"r²SCAN": 536.42, "HSE06": 536.46, "PBEsol": 536.46}, "shifts": [{"from": "the substrate's own line", "eV": {"r²SCAN": 0.38, "HSE06": 0.41, "PBEsol": 0.37}, "initial-state_part_in_r²SCAN_eV": 0.5, "final-state_part_in_r²SCAN_eV": -0.12}], "in_r²SCAN": {"bader_charge_without_and_with_the_hole_e": [-1.32, -0.83], "correction_for_the_hole's_images_already_included_eV": 2.71}}], "agreement_of_the_functionals": {"shifts_whose_sign_they_agree_on": 9, "shifts_whose_sign_they_disagree_on": 0, "their_mean_span": "0.08 eV, or 9% of the shifts' mean size"}, "clean_face's_top_atoms'_binding_energies_in_r²SCAN_eV": ["Ga bonded to 4 O, 2.5 Å deep: 1122.68", "Ga bonded to 4 O, 1.2 Å deep: 1123.17", "Zn bonded to 3 O, 3.0 Å deep: 1027.48", "Zn bonded to 3 O, 1.9 Å deep: 1028.13", "O bonded to Ga and In, 0.0 Å deep: 535.19", "In bonded to 4 O, 1.1 Å deep: 450.23", "O bonded to 2 Ga and Zn, 3.1 Å deep: 536.43", "O bonded to Zn and 2 Ga, 0.9 Å deep: 537.14", "O bonded to Ga, Zn and In, 2.0 Å deep: 536.06", "O bonded to Ga, Zn and In, 2.1 Å deep: 536.50", "O bonded to 3 Ga, 2.8 Å deep: 535.98", "O bonded to 3 Ga, 1.5 Å deep: 537.15", "O bonded to 2 Ga, 0.4 Å deep: 535.70"], "structure": {"about": "In Å, with z along the outward normal. The atoms with lines are numbered, and the rest of the species and the slab's nearest atoms follow.", "cell_ang": [[10.829, 0.0, 0.0], [0.318, 10.751, 0.0], [0.0, 0.0, 25.0]], "atoms": ["Zr1 0.00 0.00 0.00", "Cl2 -2.22 1.05 -0.09", "Cl3 2.33 -1.19 0.01", "Cl4 -0.77 -2.45 0.12", "Cl5 0.08 0.33 2.32", "Zn6 -0.96 -2.21 -2.16", "In7 2.87 0.68 -1.67", "Ga8 -1.75 1.13 -2.63", "O9 -0.51 -0.26 -2.18", "O -3.46 0.66 -2.97", "O -1.04 2.83 -2.29", "O -2.79 -2.34 -2.70", "O -1.02 1.06 -4.43", "O 4.73 1.26 -1.45", "O 0.41 -3.39 -2.98", "O 1.13 1.51 -0.70", "O 2.23 -0.72 -3.04", "O 2.15 2.40 -3.05", "In 0.62 -0.25 -4.29", "Ga -3.25 -4.08 -2.35", "Ga 5.55 1.08 -3.01", "Ga 0.79 2.86 -1.93", "Ga -0.13 -3.80 -4.73", "Ga -1.32 2.66 -5.38", "Zn 2.41 -2.57 -2.84", "O -2.84 3.40 -4.68", "O -1.89 -5.10 -3.34", "In -3.62 -1.06 -4.20", "O -0.05 -2.00 -5.32", "O 5.16 -0.54 -3.93", "O -2.87 -5.12 -0.91", "Zn 1.40 -4.86 -1.94"]}, "run_times": ["the ground state of a slab in VASP, in PBEsol and then r²SCAN and then HSE06, with its answer to a field (98 atoms): 1,592 s on 16 vCPUs (Intel Xeon).", "a core hole of a slab in VASP, in PBEsol and then r²SCAN and then HSE06, 9 runs (98 atoms): 893 to 1,676 s each on 16 vCPUs (AMD EPYC, Intel Xeon)."]}